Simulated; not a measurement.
{"formula": "NH4VO3", "space_group": "Pbcm", "property": "dielectric response", "method": {"name": "r²SCAN perturbation theory for the field, and r²SCAN+rVV10 finite displacements for the vibrations, at 0 K", "program": "dft", "known_error": "In our tests against measurements, in r²SCAN, electronic permittivities under 5, in transition metals' compounds, were typically 10% off (4 crystals), but no tested crystal was molecular or hydrogen-bonded."}, "notes": ["Harmonic stretches of bonds to H lie several per cent above the real ones.", "The indices and the reflectance, at normal incidence, hold well below the gap and above the vibrations, and the polarisability is by Clausius and Mossotti's relation. A single permittivity is a mean over directions, and the single index and the reflectance follow from the mean electronic permittivity. The principal indices are listed lowest first, and the birefringence is their spread.", "Tensors have x along a and y in the plane of a and b, and a Born tensor is that of the atom at its site's listed position, with a row for each direction of the field. An element's sites are numbered in the structure's order.", "The listed frequencies are harmonic, at Γ and transverse, with each degenerate set given once, and a negative one is imaginary. Stability away from Γ wasn't calculated.", "The remaining notes are on the crystal's structure and ground state.", "In our tests on thirteen oxides of pentavalent V, the gap in r²SCAN was from 13% narrower than the measured one to 30% wider, and more often wider."], "caution": "Some of these results are doubtful; see the notes after them.", "structure": {"cell": {"a": 4.764, "b": 11.743, "c": 5.77}, "sites": [["N", "4d", 0.0616, 0.0853, 0.25], ["H", "4d", 0.1108, 0.5309, 0.25], ["H", "4d", 0.2495, 0.0399, 0.25], ["H", "8e", 0.0558, 0.1367, 0.1067], ["V", "4d", 0.4572, 0.8263, 0.25], ["O", "4c", 0.423, 0.25, 0], ["O", "4d", 0.1147, 0.8291, 0.25], ["O", "4d", 0.4319, 0.4599, 0.25]], "relaxed_in": "r²SCAN+rVV10", "starting_structure": "a calculated one from the Materials Project"}, "values": {"static_permittivity": null, "electronic_permittivity": 3.31, "ionic_permittivity": null, "refractive_index": 1.82, "principal_refractive_indices": [1.767, 1.832, 1.858], "birefringence": 0.091, "reflectance_below_the_gap": 0.085, "electronic_polarisability_Å3_per_formula_unit": 8.38, "static_permittivity_tensor": null, "electronic_permittivity_tensor": [[3.12, 0, 0], [0, 3.36, 0], [0, 0, 3.45]], "born_charges_e": [{"site": "N", "mean": -0.78, "tensor": [[-1.02, 0.01, 0], [0.01, -0.83, 0], [0, 0, -0.48]]}, {"site": "H1", "mean": 0.67, "tensor": [[0.98, -0.34, 0], [-0.71, 0.74, 0], [0, 0, 0.28]]}, {"site": "H2", "mean": 0.58, "tensor": [[0.79, -0.41, 0], [-0.69, 0.71, 0], [0, 0, 0.24]]}, {"site": "H3", "mean": 0.46, "tensor": [[0.48, -0.02, 0.09], [0.03, 0.4, -0.21], [0.04, -0.1, 0.51]]}, {"site": "V", "mean": 3.93, "tensor": [[3.18, 0.25, 0], [-0.11, 3.86, 0], [0, 0, 4.75]]}, {"site": "O1", "mean": -2.28, "tensor": [[-1.01, 0, 0], [0, -1.72, -1.62], [0, -2.08, -4.11]]}, {"site": "O2", "mean": -1.34, "tensor": [[-2.45, 0.02, 0], [0.02, -0.63, 0], [0, 0, -0.93]]}, {"site": "O3", "mean": -1.71, "tensor": [[-1.43, 0.65, 0], [0.72, -2.93, 0], [0, 0, -0.77]]}], "infrared_active_frequencies_cm-1": [-25, 107, 117, 152, 207, 213, 214, 233, 248, 256, 274, 296, 341, 342, 374, 392, 402, 435, 458, 523, 696, 848, 903, 939, 942, 971, 1444, 1446, 1447, 1452, 1471, 1717, 1725, 1727, 3029, 3029, 3061, 3108, 3384, 3402, 3417], "permittivity_that_each_adds": null, "other_optical_frequencies_cm-1": [24, 41, 71, 76, 81, 91, 114, 133, 134, 137, 138, 166, 179, 206, 207, 227, 232, 249, 250, 285, 291, 298, 307, 326, 331, 333, 345, 367, 396, 404, 405, 416, 453, 456, 507, 561, 561, 697, 896, 914, 942, 945, 962, 1448, 1453, 1464, 1473, 1476, 1516, 1518, 1699, 1700, 1712, 1714, 1729, 3029, 3029, 3059, 3061, 3385, 3388, 3417, 3423, 3423], "highest_polar_longitudinal_frequency_cm-1": 3428}, "measured": ["Measured: refractive index 1.828 (powder, at 589 nm, least principal value, grain immersion in white light).", "Measured: refractive index 1.927 (at 589 nm, middle principal value)."], "ground_state": {"method": "r²SCAN+rVV10", "program": "dft", "energy_above_hull_meV_per_atom": 0, "magnetic_order": "none"}, "notes_on_the_results": {"notes": ["The static permittivity is too unsure to count as a result. A polar vibration, at 25i cm⁻¹, is too near zero to tell whether the crystal would distort, since for such a vibration a real frequency under 60 cm⁻¹ can't be told from an imaginary one. From the electrons and the real vibrations alone, the static permittivity would be 6.96 along a, 6.36 along b and 7.20 along c, with a mean of 6.84. That leaves out a polar vibration that came out imaginary or at zero, so a real crystal's value may be far higher for a field along that vibration's dipole.", "The lowest optical vibration's kinetic energy is 46% O, 29% N and 24% H, and the highest one's 92% H.", "By site, the lowest vibration's kinetic energy is 29% N, 26% O3, 24% H3 and 17% O1.", "The structure's symmetry forbids piezoelectricity."]}, "run_times": {"this_property": ["r²SCAN+rVV10 finite-difference Γ-point phonons with their ground state (36 atoms, 36 k-points): 2.9 min on 16 vCPUs (AMD EPYC).", "r²SCAN DFPT permittivity and Born charges with their ground state (36 atoms, 36 k-points, further k-points of its own for the field's response): 17 s on 16 vCPUs (AMD EPYC).", "Together these used 51 vCPU-minutes."]}}